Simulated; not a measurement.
{"formula": "Ag2CdSiSe4", "space_group": "I-42m", "property": "vacancy", "of": {"defect": "Si vacancy", "ends_as": "Se on Si's site beside a vacancy of Se", "charge": 0}, "method": {"name": "r²SCAN+rVV10 supercell, relaxed in a fixed cell", "program": "dft", "known_error": "In 25 pure metals the vacancy's energy was 0.3 eV from the measured one on average and up to 1.1 eV off, and five vacancies other than O's in compounds with a gap were 0.2 to 1.1 eV too low; no alloy or metallic compound was checked, and of magnetic compounds only two oxides, whose O vacancies were 0.3 and 0.9 eV too high."}, "notes": ["It is in a supercell of 64 atoms that repeats every 11.6 Å.", "In the compound the chemical potential of Si is at most its element's, and wherever it is lower, the vacancy costs less by as much.", "Only the neutral defect was calculated, though in a crystal with a gap a charged one may cost less.", "The remaining notes are on the crystal's structure and ground state.", "Another structure of this formula, one from our own calculations in space group I-4, lies 12 meV per atom below the crystal.", "r²SCAN+rVV10 puts Cu's and Ag's filled d levels too high, so such a compound's gap is typically 0.6 to 1.1 eV too narrow, and can close."], "caution": "Some of these results are doubtful; see the notes after them.", "values": {"formation_energy_with_its_atom_put_in_its_element_eV": 3.74, "element_as": "Si (space group Fd-3m)", "change_of_net_moment_muB": 0.0}, "structure": {"cell": {"a": 5.805, "c": 12.01}, "sites": [["Ag", "4d", 0, 0.5, 0.25], ["Cd", "2a", 0, 0, 0], ["Si", "2b", 0, 0, 0.5], ["Se", "8i", 0.2217, 0.2217, 0.3846]], "relaxed_in": "r²SCAN+rVV10", "starting_structure": "a calculated one, made by putting other elements into a structure from the Materials Project or the Crystallography Open Database and relaxing it with the learned potential PET-OMat"}, "ground_state": {"method": "r²SCAN+rVV10", "program": "dft", "energy_above_hull_meV_per_atom": 30, "magnetic_order": "none"}, "notes_on_the_results": {"notes": ["With no atom moved, it would take 4.90 eV in a run without spin, and perhaps far less with spin.", "Relaxing moves the nearest atoms: 4 Se by between 2.18 Å inwards and 0.17 Å outwards. One Se atom moves into the empty site and leaves its own, so the defect is an antisite beside a vacancy of Se. The distances that shorten by 0.4 Å or more, to under 3.6 Å, are 1 Ag–Ag from 4.10 to 2.73 Å, 2 Ag–Cd from 4.18 to 2.79 Å, 1 Se–Se from 3.64 to 2.45 Å and 2 Se–Se from 3.78 to 2.48 Å.", "The crystal's gap in r²SCAN+rVV10 is 0.78 eV, and the vacancy leaves no level deep in it, and no free electrons or holes.", "A learned potential (PET-OMat) gave DFT its first guess, and found no other low minimum by pushing the atoms around this vacancy. Five further starting structures for DFT had a new bond or two between the vacancy's anions, or one anion moved into the empty site. One of the second kind gave the lowest form. Also relaxed: the same site from a starting structure with bonded anions, 0.08 eV higher (its largest move is Ag's 0.87 Å and its shortest new contact is Se–Se at 2.64 Å); the same site from its first guess, 0.28 eV higher (its largest move is Ag's 0.57 Å and its shortest new contact is Ag–Ag at 3.13 Å); the same site from a starting structure with bonded anions, 0.43 eV higher (its largest move is Se's 0.64 Å and its shortest new contact is Se–Se at 2.36 Å); the same site from a starting structure with bonded anions, 0.46 eV higher; the same site from a starting structure with bonded anions, 0.90 eV higher."]}, "run_times": {"this_property": ["The learned potential PET-OMat, relaxations of a supercell with a vacancy (63 atoms, 1 defect position): 38 s on 16 vCPUs (AMD EPYC).", "r²SCAN+rVV10 relaxation in a fixed cell, 9 runs (9 k-points): from 66 s (63 atoms, 8 steps) to 5.5 min (64 atoms, 9 steps) on 16 vCPUs (Intel Xeon), summing to 28 min.", "r²SCAN+rVV10 single point, 19 runs (63 atoms): from 38 s to 4.1 min (both of those: 9 k-points, spin-polarised) on 16 vCPUs, summing to 38 min.", "r²SCAN+rVV10 single point (8 atoms, 72 k-points): 7 s on 4 vCPUs (AMD EPYC 9R45).", "Together these used 18 vCPU-hours.", "Its runs, timed or not, include those on the perfect crystal, but not any shared ones behind its element's energy."]}}